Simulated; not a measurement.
{"formula": "Ra3CdTa2O9", "space_group": "P-3m1", "property": "relaxed structure and formation energy", "method": {"name": "r²SCAN", "program": "dft", "known_error": "On oxides and halides in our tests, it missed measured formation enthalpies by 0.07 eV per atom and volumes by 1% on average."}, "notes": ["A learned potential took the relaxation's first steps, and DFT finished it. No distortion of lower symmetry was looked for, except any that an order of spins or orbitals brings, so the crystal may be unstable against one.", "The values with spin–orbit coupling rest on a further run, with no atom moved. All the others leave it out.", "The hull is built from a list of measured and predicted phases of these elements, in the same method. Most of those were relaxed by a learned potential and then loosely by DFT, which in a few left the potential's cell as it was.", "In our tests the cohesive energies of 22 transition metals missed by 0.4 eV per atom on average, and a compound carries its elements' errors in proportion.", "A label such as Ra1 counts that element's sites, in the structure's order.", "The formation energy is relative to bcc Ra, hcp Cd, bcc Ta and O₂ molecules.", "Our list of phases has no other structure of this formula, so none was compared.", "Nearly all the compounds of Ra from which the hull is built are copies of like elements' compounds, so a missing competing phase is likelier than usual.", "Radium has no stable isotope, so this crystal is radioactive.", "In a wide-gap oxide of Ti, V, Nb, Ta, Mo or W, the gap in r²SCAN is typically 0 to 15% below the measured edge of absorption, by our tests.", "With spin–orbit coupling a gap in r²SCAN is usually too narrow, so it needn't be nearer the real one than the gap without."], "structure": {"cell": {"a": 5.954, "c": 7.346}, "sites": [["Ra", "1a", 0, 0, 0], ["Ra", "2d", "1/3", "2/3", 0.3369], ["Cd", "1b", 0, 0, 0.5], ["Ta", "2d", "1/3", "2/3", 0.8323], ["O", "3e", 0.5, 0, 0], ["O", "6i", 0.1781, 0.8219, 0.6873]], "relaxed_in": "r²SCAN", "before_relaxation": {"source": "a guess, made by putting other elements into another crystal's structure, with its cell estimated from like compounds, by learned potentials and a fit to DFT's volumes", "space_group": "P-3m1", "cell": {"a": 5.991, "c": 7.397}, "sites": [["Ra", "1a", 0, 0, 0], ["Ra", "2d", "1/3", "2/3", 0.3329], ["Cd", "1b", 0, 0, 0.5], ["Ta", "2d", "1/3", "2/3", 0.8319], ["O", "3e", 0.5, 0, 0], ["O", "6i", 0.1783, 0.8217, 0.6903]]}}, "values": {"formation_energy_eV_per_atom": -2.991, "energy_above_hull_meV_per_atom": 0, "cohesive_energy_eV_per_atom": 6.12, "band_gap_eV": 4.14, "gap_is_direct": false, "least_direct_gap_eV": 4.22, "density_g_per_cm3": 9.55, "volume_Å3_per_atom": 15.03, "magnetic_order": "none", "formation_energy_with_spin_orbit_eV_per_atom": -2.987, "band_gap_with_spin_orbit_eV": 3.99, "least_direct_gap_with_spin_orbit_eV": 4.05, "dimensions_of_bonding": 3, "is_polar": false, "nearest_neighbours_Å": {"Ta–O": 1.92, "Cd–O": 2.3, "Ra–O": 2.94}, "neighbours": {"Ra1": "12 O (6 at 2.94 and 6 at 2.98 Å) [RaO₁₂ cuboctahedron]", "Ra2": "12 O (6 at 2.98, 3 at 3.01 and 3 at 3.03 Å) [RaO₁₂ cuboctahedron]", "Cd": "6 O at 2.30 Å [CdO₆ octahedron]", "Ta": "6 O (3 at 1.92 and 3 at 2.11 Å) [TaO₆ octahedron, uneven bonds]", "O1": "2 Ta at 2.11 Å (180° apart) and 4 Ra (2 at 2.98 and 2 at 3.01 Å)", "O2": "1 Ta at 1.92 Å, 1 Cd at 2.30 Å (Ta–O–Cd 177°) and 4 Ra (1 at 2.94, 2 at 2.98 and 1 at 3.03 Å)"}, "shortest_distances_of_other_pairs_Å": {"Ra–Ta": 3.64, "Ra–Cd": 3.64}, "lowest_mixture_of_other_formulas": [{"formula": "Ra5Ta4O15", "space_group": "P-3m1", "share_of_atoms": 0.533, "formation_energy_eV_per_atom": -3.222, "structure_is_by_analogy": true}, {"formula": "Ra4Ta2O9", "space_group": "P6_3/m", "share_of_atoms": 0.333, "formation_energy_eV_per_atom": -3.137, "structure_is_by_analogy": true}, {"formula": "CdO", "space_group": "Fm-3m", "share_of_atoms": 0.133, "formation_energy_eV_per_atom": -1.257, "structure_is_from": "the Materials Project"}], "energy_above_that_mixture_meV_per_atom": -59}, "notes_on_the_results": {"notes": ["Through its 12 O, Ra1 shares faces with 6 Ra, 2 Cd and 6 Ta, and corners with 12 Ra. Through its 12 O, Ra2 shares faces with 6 Ra, 3 Cd and 5 Ta, and corners with 12 Ra. Through its 6 O, Cd shares faces with 8 Ra, and corners with 6 Ta. Through its 6 O, Ta shares faces with 8 Ra, and corners with 3 Cd and 3 Ta (Ta–O–Ta 180°).", "The relaxed crystal is itself among the listed phases, one built by analogy with a form of Ba₃CdTa₂O₉.", "No moments survive from a start with parallel spins.", "The band gap is indirect, from A to Γ. The least direct gap lies at A."]}, "run_times": {"relaxation_and_ground_state": ["The learned potential PET-MAD, first guess at the structure, which DFT may not use (15 atoms): 9 s on 4 vCPUs (AMD EPYC).", "r²SCAN single point, 3 runs (15 atoms): from 9 s (36 k-points) to 34 s (36 k-points, spin-polarised) on 4 vCPUs (Intel Xeon), summing to 73 s.", "r²SCAN relaxation (15 atoms, 36 k-points, 8 steps): 80 s on 4 vCPUs (Intel Xeon).", "r²SCAN single point with band energies, 2 runs (15 atoms, 48 k-points): 17 s (bands at 19 k-points) and 25 s (bands at 39 k-points) on 4 vCPUs (Intel Xeon).", "r²SCAN+SOC single point with band energies, 2 runs (15 atoms, 36 k-points): 27 s (bands at 10 k-points) and 5.5 min (with a search for the band edges over many further k-points) on 16 vCPUs (Intel Xeon).", "Together these used 1.8 vCPU-hours."]}}